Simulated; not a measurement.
{"formula": "WO3", "space_group": "P4/nmm", "property": "lattice thermal conductivity", "of": {"temperature_K": 300}, "method": {"name": "harmonic phonons by finite displacements in r²SCAN", "program": "Our DFT code for the forces and phonopy 4.13 for the interpolation, with our own scripts for the force constants and sums", "known_error": "In our tests of r²SCAN, 11 of 136 crystals with a measured structure had an imaginary mode, and in 7 crystals whose lowest mode was at 20i to 73i cm⁻¹, VASP's lay within 9 cm⁻¹ of it."}, "notes": ["The values leave out spin–orbit coupling.", "The remaining notes are on the crystal's structure and ground state.", "A real form can lie above another if it is made at high pressure or temperature. DFT can also misrank two forms, as r²SCAN puts rutile above anatase, and hcp Co above bcc."], "caution": "Some of these results are doubtful; see the notes after them.", "values": {"conductivity_W_per_m_K": null}, "structure": {"origin_choice": 2, "cell": {"a": 5.3, "c": 3.97}, "sites": [["W", "2c", 0.25, 0.25, 0.0702], ["O", "2c", 0.25, 0.25, 0.5083], ["O", "4d", 0, 0, 0]], "relaxed_in": "r²SCAN", "starting_structure": "a calculated one from the Materials Project"}, "ground_state": {"method": "r²SCAN", "program": "our DFT code", "energy_above_hull_meV_per_atom": 10, "magnetic_order": "none"}, "notes_on_the_results": {"notes": ["No conductivity was calculated, since the Boltzmann equation needs every phonon to be real.", "There are imaginary modes at 5 of the 7 wavevectors that were calculated. The lowest calculated mode is 165i cm⁻¹ at Γ. It has 81% of its kinetic energy on O and 19% on W, and moves the atoms mostly perpendicular to c. O moves furthest. So the crystal would distort at 0 K, unless zero-point motion prevents it. Heat can make such a structure stable, which harmonic phonons can't show.", "The remaining notes are on the crystal's structure and ground state.", "The crystal lies 10 meV per atom above another structure of this formula, a measured one (COD 2106293) in space group P-1.", "At its size, the gap in r²SCAN is typically 20 to 40% too narrow, by our tests, and can be under half the real one."]}, "run_times": {"this_property": ["Our DFT code, r²SCAN single point (8 atoms, 512 k-points): 10 s on 4 vCPUs (AMD EPYC).", "Our DFT code, r²SCAN single point, 33 runs: from 8 s (8 atoms, 512 k-points) to 47 s (32 atoms, 128 k-points) on 16 vCPUs (AMD EPYC), summing to 11 min.", "Our DFT code, r²SCAN DFPT permittivity and Born charges with their ground state (8 atoms, 200 k-points, 891-point k-mesh for the density and further k-points of its own for the field's response): 76 s on 4 vCPUs (Intel Xeon 6975P-C).", "phonopy, phonon spectrum and thermal properties from given force constants (8 atoms): 2 s on 4 vCPUs (AMD EPYC).", "phonopy, phonon density of states from given force constants (8 atoms): 1 s on 4 vCPUs (AMD EPYC).", "Together these used 3.0 vCPU-hours."]}}